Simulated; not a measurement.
{"formula": "K2AgFeF6", "space_group": "Fm-3m", "property": "orbital make-up of the electronic states", "method": {"name": "r²SCAN+U (U = 2.5 eV on Fe), with Löwdin's projections of the states", "program": "our DFT code", "known_error": "In our tests on eleven compounds of Cr to Ni, VASP's U, which acts on other orbitals than our DFT code's, gave the d states 1 to 9 points more of the valence edge, in one made the lowest empty state another band's, and moved the d states' centre up by up to 0.4 eV and the anion's p down by up to 0.6 in the five where those were compared, while another choice of orbitals often changes a share by 10 to 60% of itself."}, "notes": ["Our DFT code projects the states on free atoms' orbitals, made orthogonal by Löwdin's method, and our own script averages over energy, so counts and shares are approximate.", "A shell's centre is the mean energy of the middle 80% of its filled states, over all its element's atoms, and its marks are the means around their 10% and 90% points. Its count includes its share of the bonds, so a formally empty shell has one too.", "What a shell has below the lowest energy that is counted, as in the 2s bands of N, O and F, is left out, so its count can be short.", "Energies are from the valence-band top, and states are counted down to −12 eV, or −17 for K 3p. A shell may have gaps between its marks, so its centre is a mean and needn't be a level. Weight in a distant band can pull a mark far out, and the centre too.", "The U lowers the filled states of the shell that it acts on and raises the empty ones, so these figures depend on its size.", "The shares of the highest filled and the lowest empty state are means over any states that are degenerate with them. Those within 0.3 eV can differ, since a flatter band nearby can outweigh that state.", "The rest of the states lies in shells that aren't named, such as most elements' outer s, or in no orbital, as between the atoms. Most metals' empty p shells aren't projected on, so their neighbours' counts and shares take in part of that weight.", "The remaining notes are on the crystal's structure and ground state.", "In our tests on five chlorides and bromides, the gap in r²SCAN with a U was up to 1.5 eV too narrow. We have tested no fluoride, whose gap may be several eV too narrow.", "r²SCAN+U can choose the wrong magnetic order, or give one to a crystal that really has none."], "caution": "The crystal's structure or ground state is in some doubt; see the notes after the results.", "structure": {"cell": {"a": 8.577}, "sites": [["K", "8c", 0.25, 0.25, 0.25], ["Ag", "4a", 0, 0, 0], ["Fe", "4b", 0.5, 0.5, 0.5], ["F", "24e", 0.2745, 0, 0]], "relaxed_in": "r²SCAN+U (U = 2.5 eV on Fe)", "starting_structure": "a calculated one from the Materials Project"}, "values": {"filled_shells": {"K 3p": {"electrons_per_atom": 6.0, "centre_eV": -12.94, "lower_mark_eV": -13.0, "upper_mark_eV": -12.9}, "Ag 4d": {"electrons_per_atom": 9.9, "centre_eV": -1.18, "lower_mark_eV": -3.3, "upper_mark_eV": -0.4}, "Fe 3d": {"electrons_per_atom": 5.5, "centre_eV": -6.89, "lower_mark_eV": -8.2, "upper_mark_eV": -3.1}, "F 2p": {"electrons_per_atom": 5.7, "centre_eV": -4.32, "lower_mark_eV": -6.0, "upper_mark_eV": -3.1}}, "shares_within_0.3_eV_of_the_valence_band_top_percent": {"Ag 4d": 70, "F 2p": 25, "Fe 3d": 4, "the rest": 1}, "shares_within_0.3_eV_of_the_conduction_band_bottom_percent": {"Fe 3d": 92, "F 2p": 7, "the rest": 1}, "shares_of_the_highest_filled_state_percent": {"Ag 4d": 64, "F 2p": 31, "Fe 3d": 5, "the rest": 1}, "shares_of_the_lowest_empty_state_percent": {"Fe 3d": 92, "F 2p": 7, "the rest": 1}}, "ground_state": {"method": "r²SCAN+U", "program": "our DFT code", "energy_above_hull_meV_per_atom": 19, "magnetic_order": "antiferromagnetic"}, "notes_on_the_results": {"notes": ["The highest energy at which K 3p holds most of the states is −12.85 eV, and the next band begins 4.55 eV above that.", "The remaining notes are on the crystal's structure and ground state.", "Another structure of this formula, one from OQMD in space group R-3, lies 12 meV per atom below the crystal."]}, "run_times": {"this_property": ["Our DFT code, r²SCAN+U single point with density of states (20 atoms, 48 k-points, 567-point k-mesh for the density of states, spin-polarised): 20 s on 16 vCPUs (AMD EPYC)."]}}